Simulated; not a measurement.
{"material": "amorphous As₃₀Se₄₅Te₂₅", "family": "infrared chalcogenide glasses", "design": {"base": "Se", "second": "As", "second_percent": 30, "third": "Te", "third_percent": 25, "fourth": null, "fourth_percent": 0}, "nominal_atomic_percent": {"As": 30.0, "Se": 45.0, "Te": 25.0}, "method": "One cell of this glass, which learned potentials quenched from the melt and DFT then relaxed. One cell's values scatter about the glass's. The melts were cooled under a load, which was chosen to bring six trial glasses near their measured densities. So fast a quench leaves more disorder than a real glass has, and the composition may really crystallise or unmix. VASP then calculated the cells in r²SCAN+rVV10 at one k-point, without spin. A cell counts as relaxed if no force is over 0.15 eV/Å. A learned potential proposes how the ions follow a strain or a field, and directions in which it slides are pinned. That can leave one cell's modulus a fifth too high. The moduli are Voigt's averages, an upper bound. Neighbours are counted within 0.4 Å of the sum of their covalent radii but not across four-membered rings, and their means are over the atoms. The mean bond length averages each kind of bond's median. The formation energy is from the elements' crystals and molecules, whose runs had their own cutoff and k-meshes, with no correction. The electrons' responses are plain r²SCAN's. The spectrum is of independent electrons on a finer mesh, with the empty bands raised by HSE06's shift. Tauc's line is fitted where α is 100,000 to 400,000 per cm. The index is at 1550 nm, from that spectrum alone. The index leaves out the defects' absorption, below the Tauc gap or under 0.25 eV in r²SCAN. A nearly gapless cell's index can be a fifth from the others'.", "check_against_measurements": {"summary": "Against measurements on chalcogenide films and glasses, this method's mean error, and its root-mean-square error in a change, were: density 3% low and 4% (32 cases, and 1 with no value); Young's modulus 14% low and 20% (32 cases); index 7% high and 11% (18 cases); dielectric constant κ 4% high and 24% (8 cases, and 2 with no value); Tauc gap 22% low and 29% (27 cases). Over amorphous materials of all sorts, they were 1% high and 2% for 50 bond lengths, and 1% high and 13% for 53 coordination numbers. Between like materials the Tauc gap did no better than predicting no change. There were too few cases to judge dielectric constant κ. No formation energy or thermal conductivity was compared.", "properties": {"density": {"bar": "met", "least_change_taken_as_resolved": "10%"}, "Young's modulus": {"bar": "missed, with an error in a change of 20%, against a bar of 13% and 44% for predicting no change", "least_change_taken_as_resolved": "22%"}, "refractive index": {"bar": "missed, with an error in a change of 11%, against a bar of 3.5% and 22% for predicting no change", "least_change_taken_as_resolved": "13%"}, "mean bond length": {"bar": "missed, with an error in a change of 2.7% among films, against a bar of 2% and 22% for predicting no change", "least_change_taken_as_resolved": "4%"}, "mean coordination number": {"bar": "missed, with an error in a change of 13% (15% among films), against a bar of 10% and 69% for predicting no change", "least_change_taken_as_resolved": "17%"}}, "failed": {"Tauc gap, between like materials": "an error in a change of 29%, against a bar of 9% and 24% for predicting no change"}}, "atoms_in_the_cell": {"As": 30, "Se": 45, "Te": 25}, "density_g_per_cm3": 4.852, "youngs_modulus_gpa": 16.412, "mean_coordination": 2.34, "mean_bond_length_angstrom": 2.51, "formation_energy_ev_per_atom": 0.018, "refractive_index": 3.301, "tauc_gap_ev": 1.111, "bulk_modulus_gpa": 13.816, "shear_modulus_gpa": 6.302, "hse06_gap_between_levels_at_gamma_ev": 0.455, "failures": ["It gave no response to a field. Its gap in r²SCAN is under 0.25 eV, which is too narrow for a finite field."], "structure_from_the_learned_potential": {"cubic_cell_side_angstrom": 14.564, "positions_angstrom": {"As": [[10.99, 10.557, 6.756], [6.401, 4.183, 12.256], [9.497, 14.191, 0.16], [1.049, 7.179, 1.234], [2.304, 12.466, 7.257], [7.738, 10.899, 5.113], [10.123, 3.745, 3.761], [0.149, 5.796, 7.019], [13.923, 2.507, 4.307], [12.684, 5.261, 12.369], [5.691, 4.671, 6.42], [13.105, 9.567, 3.753], [0.386, 13.593, 3.569], [9.856, 3.156, 9.211], [3.852, 13.886, 2.029], [11.497, 7.793, 9.263], [8.988, 12.497, 8.86], [10.433, 7.716, 12.329], [6.049, 9.942, 2.178], [3.447, 6.065, 8.592], [3.807, 7.928, 3.515], [2.213, 2.989, 8.735], [8.102, 5.165, 6.647], [3.782, 9.5, 10.382], [12.807, 2.763, 7.574], [4.826, 1.24, 12.602], [11.035, 6.822, 2.707], [14.473, 1.815, 10.829], [11.147, 2.696, 1.696], [4.247, 2.41, 3.756]], "Se": [[9.142, 14.03, 10.647], [5.466, 0.701, 4.978], [11.887, 6.821, 14.011], [4.785, 6.898, 6.721], [11.804, 9.313, 11.143], [1.433, 7.361, 8.352], [7.613, 12.935, 1.137], [1.702, 4.005, 6.551], [6.472, 4.806, 0.012], [4.911, 14.554, 10.525], [5.79, 11.61, 3.927], [1.512, 1.162, 12.553], [3.914, 9.832, 12.782], [3.638, 9.672, 1.857], [1.565, 14.559, 1.644], [11.409, 4.661, 8.197], [11.237, 13.141, 1.443], [1.142, 7.184, 13.385], [6.216, 7.899, 3.467], [11.818, 5.32, 4.438], [6.061, 10.27, 10.086], [0.852, 0.978, 8.741], [1.968, 12.073, 4.53], [11.416, 1.329, 8.928], [3.963, 12.873, 14.477], [4.115, 3.465, 11.925], [4.24, 7.026, 10.61], [9.102, 10.176, 3.212], [14.549, 11.92, 7.468], [0.733, 4.101, 10.304], [0.464, 6.577, 4.741], [8.446, 2.821, 7.032], [8.036, 5.892, 8.975], [0.866, 0.799, 5.147], [13.198, 1.486, 2.255], [11.331, 12.412, 8.281], [9.036, 12.947, 5.251], [9.268, 5.338, 2.047], [11.888, 1.899, 5.49], [4.947, 1.533, 1.649], [7.188, 1.923, 12.608], [12.671, 8.965, 7.545], [8.143, 14.046, 7.142], [14.344, 4.153, 13.716], [9.354, 1.14, 2.092]], "Te": [[14.231, 10.628, 1.637], [14.052, 5.044, 1.504], [1.392, 9.699, 13.067], [6.972, 8.018, 12.28], [12.073, 11.176, 14.554], [12.98, 13.516, 11.221], [10.607, 3.504, 12.343], [2.568, 12.488, 10.195], [12.306, 11.763, 4.827], [9.248, 11.887, 12.265], [11.949, 1.231, 13.127], [6.04, 4.376, 3.822], [9.813, 8.145, 4.643], [0.113, 11.241, 9.955], [8.915, 9.181, 13.924], [4.356, 0.859, 7.231], [0.115, 13.692, 13.386], [6.563, 12.486, 13.426], [0.961, 9.174, 4.747], [3.203, 5.825, 1.971], [3.508, 10.096, 7.008], [6.405, 1.576, 9.044], [5.193, 6.996, 14.25], [8.914, 8.279, 8.777], [5.67, 11.568, 7.855]]}}, "structure_relaxed_by_dft": {"cubic_cell_side_angstrom": 14.545, "positions_angstrom": {"As": [[10.973, 10.425, 6.73], [6.486, 4.162, 12.273], [9.32, 14.218, 0.209], [1.196, 7.125, 1.014], [2.255, 12.448, 6.923], [7.819, 10.868, 4.949], [10.082, 3.787, 3.813], [0.219, 5.617, 7.097], [13.963, 2.538, 4.376], [12.764, 5.195, 12.4], [5.667, 4.708, 6.416], [13.153, 9.295, 3.589], [0.356, 13.64, 3.718], [9.723, 3.129, 9.245], [3.874, 13.953, 2.031], [11.337, 7.8, 9.221], [9.119, 12.383, 8.852], [10.519, 7.749, 12.241], [5.922, 10.034, 2.138], [3.528, 6.113, 8.583], [3.812, 7.87, 3.496], [2.277, 2.809, 8.848], [8.091, 5.139, 6.71], [3.799, 9.738, 10.42], [12.771, 2.782, 7.714], [4.831, 1.239, 12.587], [11.096, 6.832, 2.678], [14.4, 1.825, 10.93], [11.138, 2.67, 1.824], [4.264, 2.482, 3.816]], "Se": [[9.13, 13.959, 10.623], [5.562, 0.722, 4.951], [12.119, 6.98, 13.874], [4.845, 6.959, 6.71], [11.648, 9.463, 10.971], [1.423, 7.284, 8.357], [7.423, 13.004, 1.17], [1.886, 3.927, 6.686], [6.657, 4.818, 0.041], [4.861, 0.104, 10.449], [5.771, 11.663, 3.984], [1.403, 1.099, 12.671], [3.74, 9.902, 12.839], [3.497, 9.678, 1.915], [1.503, 14.378, 1.712], [11.298, 4.65, 8.284], [11.137, 13.175, 1.425], [1.396, 6.771, 13.189], [6.228, 7.977, 3.335], [11.76, 5.379, 4.532], [6.007, 10.705, 10.195], [0.755, 0.895, 8.846], [2.023, 12.038, 4.481], [11.311, 1.313, 8.979], [3.848, 12.942, 14.454], [4.16, 3.524, 12.062], [4.262, 7.252, 10.531], [8.982, 10.103, 2.949], [14.544, 11.797, 7.335], [0.913, 4.058, 10.367], [0.652, 6.313, 4.754], [8.39, 2.759, 7.033], [7.996, 5.873, 9.036], [1.03, 0.896, 5.194], [13.181, 1.396, 2.407], [11.418, 12.36, 8.164], [9.12, 12.929, 5.179], [9.338, 5.314, 2.009], [11.959, 1.919, 5.603], [4.737, 1.716, 1.619], [7.205, 1.844, 12.535], [12.615, 8.78, 7.451], [8.201, 13.888, 7.106], [14.092, 3.921, 13.975], [9.287, 1.156, 2.186]], "Te": [[14.241, 10.739, 1.662], [13.991, 5.183, 1.605], [1.277, 9.243, 12.667], [6.965, 8.019, 12.204], [12.072, 11.211, 0.002], [12.733, 13.847, 11.325], [10.511, 3.608, 12.372], [2.641, 12.707, 10.198], [12.228, 11.449, 4.66], [9.186, 11.889, 12.307], [11.71, 1.331, 13.256], [6.073, 4.438, 3.842], [9.738, 8.159, 4.5], [0.121, 11.693, 9.916], [8.941, 9.066, 13.884], [4.487, 0.832, 7.213], [0.015, 13.523, 13.365], [6.45, 12.481, 13.404], [0.955, 8.837, 4.748], [3.269, 5.748, 1.915], [3.48, 10.089, 7.039], [6.476, 1.73, 8.996], [5.274, 6.935, 14.192], [8.792, 8.241, 8.541], [5.773, 11.381, 7.665]]}}, "run_times": ["melt and quench on a learned NEP in LAMMPS, and an anneal on PET-MAD-S 1.6, 6 runs (100 atoms): 1,150 to 1,280 s each on 4 vCPUs (AMD EPYC).", "r²SCAN+rVV10 relaxation in VASP, 6 runs (100 atoms): 645 to 2,095 s each on 16 vCPUs (AMD EPYC, Intel Xeon).", "r²SCAN response to a field in VASP, with no result, 3 runs: 89 to 127 s each on 16 vCPUs (AMD EPYC, Intel Xeon).", "r²SCAN+rVV10 elastic constants in VASP, 6 runs (100 atoms): 1,055 to 1,760 s each on 16 vCPUs (AMD EPYC).", "HSE06 levels in VASP, 4 runs (100 atoms): 193 to 261 s each on 16 vCPUs (AMD EPYC, Intel Xeon).", "r²SCAN optical spectrum in VASP, 4 runs (100 atoms): 380 to 667 s each on 16 vCPUs (AMD EPYC, Intel Xeon).", "r²SCAN response to a field in VASP (100 atoms): 1,160 s on 16 vCPUs (Intel Xeon).", "r²SCAN+rVV10 force constants in VASP (100 atoms): 430 s on 16 vCPUs (Intel Xeon)."]}